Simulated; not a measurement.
{"formula": "Cs2NaAu3(CN)6", "space_group": "P6_3/mmc", "property": "large polarons", "method": {"name": "r²SCAN, by Fröhlich's model and Feynman's solution of it, from the band masses, the Born charges and the vibrations at Γ", "program": "dft", "known_error": "In our tests on six simple semiconductors and halides, the electrons' coupling lay within 20% of the value that follows from measurements in five (listed by Devreese, arXiv:cond-mat/0004497) and was half of it in CuCl (whose measured phonon we took from memory), and holes, edges of d or f bands and compounds of Pb, Bi or Po weren't tested."}, "notes": ["Spin–orbit coupling is left out. Where an edge is made of the levels of Au, other than s levels, it can change that carrier's mass severalfold, and the other values change with the mass.", "Masses are in electron masses, at the polar phonons' energy from each band edge, and α is the Fröhlich coupling. The model leaves out short-range forces, which can trap a carrier whatever its α.", "The remaining notes are on the crystal's structure and ground state.", "The gap in r²SCAN is typically 20 to 30% too narrow, by our tests.", "With spin–orbit coupling a gap in r²SCAN is usually too narrow, so it needn't be nearer the real one than the gap without."], "caution": "Some of these results are doubtful; see the notes after them.", "values": {"electron_frohlich_coupling": 2.79, "electron_polaron_binding_meV": 47, "electron_polaron_mass_m_e": 0.81, "hole_frohlich_coupling": null, "hole_polaron_binding_meV": null, "hole_polaron_mass_m_e": null, "mean_longitudinal_polar_phonon_meV": 16}, "structure": {"cell": {"a": 6.981, "c": 18.354}, "sites": [["Cs", "4f", "1/3", "2/3", 0.0594], ["Na", "2a", 0, 0, 0], ["Au", "6h", 0.8288, 0.6576, 0.25], ["C", "12k", 0.1685, 0.337, 0.6424], ["N", "12k", 0.1644, 0.3288, 0.5792]], "relaxed_in": "r²SCAN", "starting_structure": "a calculated one from the Materials Project"}, "ground_state": {"method": "r²SCAN", "program": "dft", "energy_above_hull_meV_per_atom": 104, "magnetic_order": "none"}, "notes_on_the_results": {"notes": ["ε∞ is 3.07 and ε₀ is 5.32, and 1/ε∞ − 1/ε₀, as a mean over directions, is 0.138. The longitudinal polar modes that screen most lie between 7 and 29 meV. One mean stands for them only roughly.", "Electrons, at Γ: the conductivity mass is 0.40, and α uses ⟨√m⟩² = 0.46. Summed over the polar modes, α is 2.79, and with a mean phonon of 16 meV the length √(ħ/2mω) is 22.7 Å. The polaron is bound by 46.6 meV, and its mass is 0.81. With the band's anisotropy, the coupling adds to the polaron's mass, to first order, as α = 3.33 would in a round band. By direction and band, the masses run from about 0.29 to 1.9 or more, so one mass stands for them only roughly.", "Holes, at Γ: by our interpolation, one of their bands is flat, or curves the other way, in some direction, so no mass is given, and the model isn't applied.", "Each band within 0.12 eV of an edge is calculated out to 0.4 Å⁻¹ from it, and interpolated smoothly between the calculated directions. The conductivity mass is from the carriers' mean squared speed in those bands, by Boltzmann's weights. Their kT is set to two fifths of the phonons' energy, so that a parabolic band's current would be carried at that energy.", "For the coupling and the range of masses, a band is taken as a parabola in each direction, which understates α and the polaron's mass where it flattens further out. Where it doesn't reach the phonons' energy, the parabola is fitted where it comes nearest to that, and is rough. In the coupling, a split-off band counts by its Boltzmann factor at 300 K, or is left out if it's over 0.04 eV away and flat in some direction. A polaron's mass is the conductivity mass times the factor that Feynman's whole solution gives for the ellipsoid that best fits its band.", "The lowest vibration at Γ, at 11 cm⁻¹, is too near zero to tell whether the crystal would distort.", "The remaining notes are on the crystal's structure and ground state.", "The ground state's band edges weren't searched for again with spin–orbit coupling, so its gap with that may be too wide."]}, "run_times": {"this_property": ["r²SCAN DFPT Γ-point phonons, permittivity and Born charges with their ground state (36 atoms, 32 k-points, further k-points of its own for the field's response): 3.2 min on 16 vCPUs (AMD EPYC).", "r²SCAN single point with band energies (36 atoms, 32 k-points, bands at 42 k-points): 22 s on 16 vCPUs (AMD EPYC).", "r²SCAN single point with band energies (36 atoms, 32 k-points, bands at 169 k-points): 89 s on 16 vCPUs (Intel Xeon).", "Together these used 81 vCPU-minutes."]}}